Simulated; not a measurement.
{"formula": "BeAl2SiN4", "space_group": "I-42m", "property": "point defect", "of": {"defect": "Mg on Al's site"}, "method": {"name": "r²SCAN supercell at one k-point, searched from several starting structures in PBEsol, corrected for its size, and set against HSE06's band edges", "program": "VASP 6.6.1, with our DFT code for the band edges and the permittivity, and pydefect 0.10.1 for the correction", "known_error": "Twenty-four acceptors' levels were 0.26 eV from measured ones on average, and mostly too deep, and localised holes were up to 0.8 eV too deep; formation energies were 0.5 eV off for Schottky and Frenkel pairs, nearly all in halides, and a like calculation of neutral oxygen vacancies was 0.8 eV off."}, "notes": ["Charges from +3 to −1 were calculated, in a supercell of 96 atoms whose images lie 9.9 Å apart. There, at one mean-value k-point, away from Γ, VASP relaxed 16 defect structures with PBEsol, and then, with r²SCAN, the best at each charge that the defect held. A relaxation stops, often at its first step in the second functional, once it is predicted to gain under 4 meV more in the first or 8 meV in the second, and that gain is counted. One that runs out of steps may have up to 50 meV left. The size correction (after Kumagai and Oba) uses a static permittivity of 8.1 to 8.8 by axis.", "Aligned by the mean electrostatic potential, HSE06's valence-band top lies 0.69 eV below r²SCAN's, and its conduction-band bottom 0.03 eV below r²SCAN's, whose gap is 4.03 eV with the supercell's settings. Unless it is said below, a deep level stays put while those edges move, so its depth changes by that edge's shift.", "The remaining notes are on the crystal's structure and ground state.", "The gap in r²SCAN is typically 20 to 30% too narrow, by our tests."], "caution": "Some of these results are doubtful; see the notes after them.", "values": {"host_band_gap_eV": 4.69, "stable_charges": [0, -1], "further_charges_may_be_stable": true, "transition_levels": [{"charges": "0/-1", "above_valence_band_eV": 1.34, "below_conduction_band_eV": 3.35, "kind": "hole localised at the defect"}], "formation_energy_with_fermi_level_at_valence_band_top_eV": {"0": 2.76, "-1": 4.1}, "formation_energy_with_fermi_level_in_mid_gap_eV": 1.75, "growth_for_these_energies": {"favours_the_defect": "most", "chemical_potentials_from_elements_at_0_K_eV": {"Mg": -1.26, "Al": -2.23}, "in_equilibrium_with": ["the phases into which the crystal would decompose, in its place", "N₂ gas at 1000 K and 1 bar", "solid AlN from the Materials Project", "solid BeSiN₂ from the Materials Project", "solid MgBe₂N₂ from the Materials Project", "solid MgSiN₂ from the Materials Project"]}, "unpaired_electrons": {"0": 1, "-1": 0}, "capture_of_a_carrier": {"charge_before": 0, "captures": "electron", "zero_phonon_line_eV": 3.35, "relaxation_energy_eV": 0.68, "mean_phonon_energy_meV": 89, "huang_rhys_factor": 7.7, "classical_barrier_to_nonradiative_capture_eV": 2.6, "emission_peak_if_radiative_eV": 2.67, "emission_width_at_300_K_eV": 0.6}}, "structure": {"cell": {"a": 4.22, "c": 8.446}, "sites": [["Be", "2a", 0, 0, 0], ["Al", "4d", 0, 0.5, 0.25], ["Si", "2b", 0, 0, 0.5], ["N", "8i", 0.2435, 0.2435, 0.3831]], "relaxed_in": "r²SCAN", "starting_structure": "a calculated one from the Alexandria database"}, "ground_state": {"method": "r²SCAN", "program": "our DFT code", "energy_above_hull_meV_per_atom": 50, "magnetic_order": "none"}, "notes_on_the_results": {"notes": ["At the level (0/−1) the hole is localised on a single N (one with 1 Al, 1 Be, 1 Mg and 1 Si neighbours). Its energy is taken from the orbital that it empties, in the distorted cell with that orbital filled, since r²SCAN would spread it out, and moves with the valence-band top from r²SCAN to HSE06. It isn't known whether the defect can turn positive, since no starting structure put a second hole into the first one's distortion.", "At a charge of −1, it has 4 N at 1.98 Å, where Al had 4 N at 1.87 Å. At a charge of 0 the defect has the localised hole. 58% of its orbital is on one N. The N's bond to Si, of 1.72 Å, lengthens by 0.07 Å, its bond to Be, of 1.75 Å, lengthens by 0.04 Å, its bond to Al, of 1.83 Å, lengthens by 0.07 Å, and its bond to Mg, of 1.99 Å, lengthens by 0.11 Å.", "These energies put the crystal 50 meV per atom above its competing phases of other formulas, so it is taken as level with them, which narrows the chemical potentials' range or fixes them.", "At a charge of 0 the defect can capture an electron from the conduction-band bottom, which frees 3.35 eV. The atoms then move, by 0.8 amu^½ Å in mass-weighted distance, and give 0.68 eV to phonons, so the emission peaks at 2.67 eV. Of that relaxation, 0.22 eV is the correction for the cell's size, mostly for the ions' polarisation beyond it. The motion and its forces are only those within the cell. By the forces that set off that motion, the phonons' mean energy is 89 meV, and so the Huang–Rhys factor is 7.7. That makes the band 0.58 eV wide at half its height in the cold, and 0.60 eV at 300 K. The two states' parabolas cross 2.6 eV up, which is the classical barrier to capture without light. Any error in HSE06's gap passes into these energies. Stiff modes rule the phonons' mean energy, so the Huang–Rhys factor is a lower bound. In our tests in GaN, this method's emission peaks were 0.15 to 0.9 eV too low.", "These further numbers aren't settled. A state at a charge of +1 isn't counted, since this method can't put a further, loosely held hole on the same footing as the trapped first one. If it is counted, then by r²SCAN's own states, at +3, +2, +1, 0 and −1, without the trapped one, (+1/0) lies 0.05 eV above the valence-band top. A carrier in a wide orbital is counted from its band edge there, and moves with it from r²SCAN to HSE06. The energy of so spread a hole depends on the cell. At its one k-point, the perfect crystal's highest filled level lies 0.12 eV below the valence-band top.", "By this method a hole also traps itself in the perfect crystal, by 0.34 eV, so no more than the rest of its depth binds it to the defect.", "N₂ is taken as no richer than at 1000 K and 1 bar, and all else is at 0 K. With the Fermi level less than 0.59 eV below the conduction-band bottom its energy is below zero, so it would form until it had pushed the Fermi level back. No growth is in equilibrium with so unstable a crystal. Its own atoms' chemical potentials are on average 0.05 eV higher than those that are used, and one element's may be many times that, which would shift the formation energies, but not the levels.", "Only the nearest neighbours are listed, so longer bonds may be left out. HSE06 often makes so wide a gap too narrow, by a few tenths of an eV or, in the widest, by over 2 eV, so levels may lie further from one edge or both than is given, and one just inside the true gap may be missed. The edges' error also passes into the formation energies of charged states, and of those with a shallow or localised carrier."]}, "run_times": {"this_property": ["Our DFT code, r²SCAN single point (8 atoms, 128 k-points): 5 s on 4 vCPUs (Intel Xeon 6975P-C).", "Our DFT code, HSE06 single point with band energies (8 atoms, 75 k-points, bands at 1 k-point): 6 s on 16 vCPUs (Intel Xeon Platinum 8488C).", "Our DFT code, r²SCAN single point with band energies (8 atoms, 245 k-points, bands at 4 k-points): 7 s on 4 vCPUs (Intel Xeon Platinum 8259CL).", "Our DFT code, r²SCAN DFPT Γ-point phonons, permittivity and Born charges with their ground state (8 atoms, 128 k-points, further k-points of its own for the field's response): 20 s on 4 vCPUs (Intel Xeon Platinum 8124M).", "pydefect, finite-size charge corrections, 23 runs: 2 to 3 s each on 4 vCPUs, summing to 55 s.", "Its runs, timed or not, include those on the perfect crystal, and any on an element, but not those behind its hull of competing phases."]}}